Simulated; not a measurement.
{"property": "capture of carriers at a defect's level", "host": "bixbyite In₂O₃", "formula": "In2O3", "space_group": "Ia-3", "defect": "Br on a site of O", "symbol": "Br_O", "level": "(+3/+2)", "series": ["Capture at the levels of Br_O in bixbyite In₂O₃", "Capture at the (+3/+2) level of Br_O in bixbyite In₂O₃, alone and with a neighbouring defect", "Capture at the (+3/+2) level of defects on a site of O in bixbyite In₂O₃", "Capture at the (+3/+2) level of Br on an anion's site, in several hosts"], "method": "Every value is calculated by DFT, and not measured, in our plane-wave PAW DFT code. Each is under its method's name: the screened hybrid HSE06; DD-r²SCAN, which is r²SCAN with a share of 1/ε∞ = 0.232 of unscreened exact exchange; the middle-range hybrid HISS; or plain r²SCAN, whose gap is too narrow. The cell has 160 sites, on r²SCAN's lattice, with one mean-value k-point and smooth cutoffs centred on 510 eV (HSE06 and HISS) and 540 eV (DD-r²SCAN and r²SCAN). Each charge's start came from a search of many sites, shapes and spins in r²SCAN and HSE06. HSE06 relaxed those starts. To find two states that a downhill path joins, one charge's structure is then given the other charge and relaxed. Each method relaxed both states at those spins, and followed each along the line through the minima, with closed shells kept unpolarised. Lower electronic states were searched for at both minima's structures, and not at the other points. The points take a looser SCF tolerance than the default, which moved a test's energy by under 0.2 meV. Where the carrier leaves its orbital on the defect, the difference of the two curves is extended as a straight line. Levels have Kumagai and Oba's correction (Phys. Rev. B 89, 195205), and count from that method's own band edges. The ions beyond the cell are added, as a second vibration that a point charge displaces, to the relaxation energies, Huang–Rhys factors, light, barriers and cross-sections. Cross-sections follow Alkauskas, Yan and Van de Walle (Phys. Rev. B 90, 075202), on each method's anharmonic curves. All take HSE06's electron–phonon coupling with the bands within 26 meV of the edge, uncorrected for the cell's charge, and a point charge's Sommerfeld factor at HSE06's harmonic mean mass. That analysis is by our own code. There is no spin–orbit coupling, dispersion term, vibrational entropy or narrowing of the gap by vibrations.", "lab_check": {"result": "This kind missed most of the marks that were set before it was compared with measurements. Only its levels passed. The figures are HSE06's, mostly for Si, Ge and GaN, and no gate oxide or silicon nitride was checked.", "levels": "Passed in HSE06 and DD-r²SCAN, and missed in the other two. 55 of 57 were found, and missed by 0.13 eV on average (10% of the gap), and by up to 0.67. DD-r²SCAN's missed by 0.13, HISS's by 0.18 and r²SCAN's by 0.28. Differences within a host missed by 0.14 eV, which is 90% of their mean size, though those over 0.2 eV had the right sign in 93% of pairs. The only three in oxides (Ga₂O₃ and ZnO) were all about 0.4 eV too shallow (34 to 71% of their depth). HSE06's gaps of GaN and AlN are 8% too narrow, and the other hybrids' 5 to 16% too wide. Oxides' gaps may be further off.", "relaxation_energies": "Missed. 20 were too large by 0.17 eV on average (53% of the measured mean), as an offset and not a factor, and the other hybrids' were larger still. In GaN about 0.07 eV of that comes from how the measured ones are defined. Changes within a host were good to 28%, and those over 0.1 eV had the right sign in 96% of pairs. Ten phonon energies were 37% too low, largely as they leave out the ions beyond the cell.", "light": "Missed. All 16 energies were too low, by 0.45 eV on average (17%; DD-r²SCAN's missed by 12% and HISS's by 11%) and by up to 1.3 in ZnO, though changes over 0.2 eV within a host all had the right sign. Ten widths in GaN were within 11% on average, but their order was unreliable.", "cross_sections": "Missed badly. 30 of 44 got a value. The 16 that release under three times their relaxation energy were off by a median factor of 10, and by up to 10⁵. The other 14 were off by a median factor of about 6,000, and by up to 10¹⁰ or more, nearly all too low, as were all 7 at attractive centres.", "barriers": "Missed. The cross-sections' own had a value for only 11, which missed by 0.02 eV on average, or as much as their size. Of the 16 classical barriers on the curves, 8 were under 0.1 eV, and the rest were 0.12 to 2.3 eV. So a high barrier or a small cross-section here doesn't show that the real capture is slow."}, "known_error": "A random sample, of 69 levels of 25 defects, was repeated in HSE06 in a cell about twice as large, at one k-point. In gaps over 2 eV the levels moved by 0.3% of the gap on average, the relaxation energies by 1.5% of their mean and the barriers by 5% of theirs. In narrower gaps those were 1.3%, 7% and 27%, the last mostly in a few cases. Cross-sections typically moved under twofold, but at worst by over 10⁵ (in Ge). By the later, fuller set of those repeats, about one in nine distances between the minima, and one in seven Huang–Rhys factors, moved by 10% or more. Searching 26 crossings in all coordinates changed their barriers by about 20% of their mean, and lowered 5 by over 0.1 eV. In a small cell, VASP's HSE06 repeated 172 sums of the two relaxation energies to 0.3% of their mean in the wider gaps, and to 0.5% in the narrower. In one more it ended in another electronic state, and was 55% higher. A barrier that rests on an extended curve is rough. Searching 47 defects again, with three times the random moves, found a state that was over 0.1 eV lower at 5 of their 154 stable charges (3%), all in oxides.", "definitions": "Q is the mass-weighted distance along the straight line from the higher charge's minimum (x = 0) to the lower's (x = 1). A charge's relaxation energy is its energy at the other's structure above its own minimum. Its phonon energy is from the cell's curvature along Q about that minimum, and its Huang–Rhys factor counts the phonons in its relaxation. A barrier on the curves is the least classical energy at which the two states meet, with the carrier at its band's edge. Tunnelling or a crossing off the line can make a real activation energy far lower, and a repulsive centre's field adds to it. Marcus's is (released − λ)²/4λ, for the mean relaxation energy λ, where the two are within twofold. A capture is inverted if it releases more than the final charge's relaxation energy. Light's energies are vertical ones, between the level and that band's edge. They're given where they lie in the gap and both charges keep the carrier on the defect, and don't show that it glows. A width is at half height, for a Gaussian. It takes one vibration along the line for all those in the cell, and so is narrower than they would give wherever soft and stiff ones both take part. A cross-section is for direct capture by many phonons alone, into one final structure, and is the coefficient over √(3kT/m), with the density-of-states mass. It leaves out capture through excited or hydrogen-like states, other vibrations, Auger capture and light, so a real one can be far larger. The carrier is taken to be in its band, though many oxides trap holes by themselves. A host's atom between the sites, with an empty site beside it, has sometimes just swung aside by about 1 Å, with its bonds whole. A small v is a vacancy.", "notes_with_values_in_HSE06_unless_they_name_another_method": ["In this host HSE06 traps a hole with no defect, about 0.12 eV from its band's edge. So a defect binds one only by as much as its level is deeper than that.", "Some of these results are doubtful; see the notes after them."], "band_gap_eV": {"HSE06": 2.6, "DD-r²SCAN": 3.52, "HISS": 3.55, "r²SCAN": 1.67}, "level_above_valence_band_eV": {"HSE06": 0.34, "DD-r²SCAN": 0.61, "HISS": 0.77, "r²SCAN": -0.56}, "distance_between_the_minima_u½Å": {"HSE06": 5.54, "DD-r²SCAN": 5.64, "HISS": 5.63, "r²SCAN": 5.77}, "longest_move_of_an_atom_Å": {"HSE06": 0.34, "DD-r²SCAN": 0.36, "HISS": 0.36, "r²SCAN": 0.36}, "part_of_each_relaxation_energy_from_ions_beyond_the_cell_eV": 0.22, "states": [{"charge": 3, "net_spin_μB": 0, "structure_in_HSE06": "One Br lies 0.98 Å from a 4-fold site of O, with 1 O at 1.78 Å and 3 In at 2.57 to 2.86 Å. Of the host's other atoms, these have drawn apart: O–In from 2.14 to 2.89 Å.", "relaxation_is_a_rough_one_from_an_extended_curve_in": "HSE06 and r²SCAN", "relaxation_energy_eV": {"HSE06": 1.72, "DD-r²SCAN": 1.76, "HISS": 2.16, "r²SCAN": 2.0}, "phonon_energy_meV": {"HSE06": 32, "DD-r²SCAN": 35, "HISS": 37, "r²SCAN": 27}, "Huang_Rhys_factor": {"HSE06": 50.0, "DD-r²SCAN": 47.0, "HISS": 55.0, "r²SCAN": 69.0}}, {"charge": 2, "net_spin_μB": 1, "structure_in_HSE06": "One Br lies 0.67 Å from a 4-fold site of O, with 3 O at 2.35 to 3.00 Å and 4 In at 2.48 to 2.98 Å.", "relaxation_is_a_rough_one_from_an_extended_curve_in": "HSE06", "relaxation_energy_eV": {"HSE06": 2.05, "DD-r²SCAN": 2.23, "HISS": 2.34, "r²SCAN": 1.8}, "phonon_energy_meV": {"HSE06": 20, "DD-r²SCAN": 21, "HISS": 22, "r²SCAN": 16}, "Huang_Rhys_factor": {"HSE06": 94.0, "DD-r²SCAN": 100.0, "HISS": 100.0, "r²SCAN": 100.0}}], "electron_capture": {"reaction": "Br_O(+3) + e⁻ → Br_O(+2)", "centre": "attractive", "energy_released_eV": {"HSE06": 2.26, "DD-r²SCAN": 2.91, "HISS": 2.78, "r²SCAN": 2.22}, "barrier_rests_on_an_extended_curve_in": "HSE06, DD-r²SCAN, HISS and r²SCAN", "barrier_on_the_curves_eV": {"HSE06": 0.01, "HISS": 0.05, "r²SCAN": 0.05}, "Marcus's_barrier_eV": {"HSE06": 0.02, "DD-r²SCAN": 0.1, "HISS": 0.03, "r²SCAN": 0.01}, "emitted_light_eV": {"DD-r²SCAN": 0.68, "HISS": 0.43, "r²SCAN": 0.42}, "its_width_at_0_K_eV": {"DD-r²SCAN": 0.51}, "no_cross_section": "No usable electron–phonon coupling was obtained."}, "hole_capture": {"reaction": "Br_O(+2) + h⁺ → Br_O(+3)", "centre": "repulsive", "energy_released_eV": {"HSE06": 0.34, "DD-r²SCAN": 0.61, "HISS": 0.77, "r²SCAN": -0.56}, "barrier_rests_on_an_extended_curve_in": "r²SCAN", "Marcus's_barrier_eV": {"HSE06": 0.31, "DD-r²SCAN": 0.24, "HISS": 0.25, "r²SCAN": 0.79}, "absorbed_light_that_frees_the_carrier_eV": {"DD-r²SCAN": 2.84, "HISS": 3.11, "r²SCAN": 1.25}, "no_cross_section": "No usable electron–phonon coupling was obtained."}, "agreement_between_methods": {"the_level_lies": {"in the gap's lower half": "HSE06, DD-r²SCAN and HISS", "outside the gap": "r²SCAN"}, "the_lower_barrier_on_the_curves_is": {"the electron's": "HSE06, DD-r²SCAN, HISS and r²SCAN"}, "the_electron's_capture_is": {"inverted": "HSE06, DD-r²SCAN, HISS and r²SCAN"}, "the_hole's_capture_is": {"not inverted": "HSE06, DD-r²SCAN, HISS and r²SCAN"}, "range_of_λ_among_the_hybrids_as_percent_of_its_mean": 18}, "atoms_in_HSE06": {"orbital_that_takes_the_carrier": "By Löwdin's projections at x = 0.5 and one k-point, which can make like atoms differ, it has 39% on O1 (mostly p) and 33% on Br1 (mostly p), and 3% on the half of the atoms that is furthest from the defect.", "bonds_and_near_distances_that_change_most_Å_from_+3_to_+2": ["O1–Br1 1.778 → 2.354", "O1–In1 2.895 → 2.553", "In4–Br1 3.294 → 2.981", "O1–In5 2.594 → 2.294", "In3–Br1 2.860 → 2.651", "In2–Br1 2.813 → 2.655"], "columns": "atom | place at x = 0, in Å from the defect's middle | move to x = 1, in Å | moments at x = 0 and 1, in μB | Bader charges likewise", "nearest_atoms": ["Br1 | 0.00 0.00 0.00 | -0.10 -0.17 0.28 | 0.00 0.20 | 0.24 -0.39", "O1 | -0.10 1.27 -1.24 | 0.16 0.18 -0.19 | 0.00 0.60 | -0.97 -0.96", "In1 | 2.51 0.44 -0.31 | -0.32 0.06 -0.07 | 0.00 0.00 | 1.87 1.88", "In2 | -1.54 -2.35 -0.10 | 0.00 -0.02 0.02 | 0.00 0.01 | 1.93 1.92", "In3 | -1.47 0.46 2.41 | -0.03 -0.01 0.03 | 0.00 0.01 | 1.93 1.93", "In4 | 1.34 -1.86 2.36 | -0.03 0.03 -0.06 | 0.00 0.01 | 1.92 1.93", "In5 | 1.30 2.68 -2.91 | 0.00 0.00 0.00 | 0.00 0.01 | 1.97 1.98", "O2 | 0.11 4.03 -1.84 | 0.03 0.07 -0.03 | 0.00 0.05 | -1.29 -1.29"]}, "curves_in_HSE06": {"columns": "x | Q in u½Å | the cell's energy in eV above its own minimum, of Br_O(+3) | of Br_O(+2). Brackets mark a point that the curve leaves out, as one charge's electrons are changing their state there or before it, and a dash one that wasn't obtained.", "points": ["-0.63 | -3.49 | 2.654 | –", "-0.50 | -2.74 | 1.445 | –", "-0.35 | -1.94 | 0.632 | –", "-0.23 | -1.28 | 0.245 | (2.329)", "0.00 | 0.00 | 0.000 | (1.757)", "0.25 | 1.38 | 0.186 | 0.984", "0.50 | 2.77 | 0.585 | 0.415", "0.75 | 4.15 | 1.007 | 0.098", "1.00 | 5.54 | (1.329) | 0.000", "1.29 | 7.17 | (1.561) | 0.120", "1.67 | 9.24 | (1.824) | 0.560", "2.10 | 11.63 | – | 1.407", "2.48 | 13.76 | – | 2.803"]}, "host_crystal": {"primitive_cell_Å": ["5.0785 5.0785 5.0785", "5.0785 -5.0785 -5.0785", "-5.0785 5.0785 -5.0785"], "supercell_matrix": [[-1, 1, 0], [-1, -1, -2], [-1, -2, -1]], "nearest_image_Å": 14.4, "means_over_directions_in_r²SCAN": {"optical_permittivity": 4.31, "static_permittivity": 10.5, "mean_longitudinal_optical_phonon_meV": 70}, "masses_of_one_band_and_valley_in_HSE06": {"electron": {"density_of_states": 0.22, "harmonic_mean": 0.22}, "hole": {"density_of_states": 5.0, "harmonic_mean": 4.4}}}, "notes_on_the_results": {"notes_with_values_in_HSE06_unless_they_name_another_method": ["At the other charge's structure Br_O(+3) has a lower electronic state than the one whose values are given: by 0.58 eV in DD-r²SCAN (net spin 2 μB) and 0.54 eV in HISS (net spin 0 μB).", "In DD-r²SCAN the relaxation energy of Br_O(+3) is from a calculated point that the curves leave out, where the carrier has partly spread. The extended curve passes above it, at 1.94 eV, since the spreading lowers that point and the extension can overshoot.", "In r²SCAN the level lies outside the gap, so one of the two charges would give up its carrier to a band.", "In r²SCAN the carrier changes its orbital on the defect between the minima. The curves keep to one orbital, so barriers beyond that change are less sure.", "With no defect, this host traps two holes in HSE06 as an O–O bond, and this level is little deeper than that, if at all. "]}, "run_times": ["HSE06 relaxation and search for lower electronic states in our DFT code, 3 runs (160 atoms): 31 to 34 s each on one H100.", "HSE06 in our DFT code: both charges' relaxations, the points of both curves, and the searches for lower electronic states (160 atoms): 214 s on one H100.", "HSE06 relaxation of the perfect supercell, and band edges in the primitive cell, in our DFT code (160 atoms): 18 s on one H200.", "HSE06 electron–phonon couplings with the band edges in our DFT code (160 atoms): 109 s on one H100.", "DD-r²SCAN in our DFT code: both charges' relaxations, the points of both curves, and the searches for lower electronic states (160 atoms): 321 s on one H100.", "DD-r²SCAN relaxation of the perfect supercell, and band edges in the primitive cell, in our DFT code (160 atoms): 17 s on one H100.", "HISS in our DFT code: both charges' relaxations, the points of both curves, and the searches for lower electronic states (160 atoms): 314 s on one H100.", "HISS relaxation of the perfect supercell, and band edges in the primitive cell, in our DFT code (160 atoms): 38 s on one H200.", "r²SCAN in our DFT code: both charges' relaxations, the points of both curves, and the searches for lower electronic states (160 atoms): 1,115 s on 32 vCPUs (AMD EPYC 9755).", "r²SCAN relaxation of the perfect supercell, and band edges in the primitive cell, in our DFT code (160 atoms): 28 s on 32 vCPUs (AMD EPYC)."]}